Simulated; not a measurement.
{"material": "Ta₅B₆ on H-terminated diamond(001)", "family": "contacts to diamond", "design": {"semiconductor": "diamond", "face": "(001)", "contact": "Ta5B6", "termination": "H"}, "name": "Ta₅B₆ on H-terminated diamond(001)", "semiconductor": "diamond", "semiconductor_face": "(001)", "contact": "Ta5B6", "contact_structure": "relaxed from COD 1511648", "contact_space_group": "Cmmm", "spin": "none, so any magnetic order is left out", "terminating_element": "H", "segregated_element": null, "method": "Periodic cells of alternating semiconductor and contact, each with two interfaces and its own orientation of the contact, which takes the strain. The learned potential PET-MAD chose each cell's endings and arrangement. Our DFT code then relaxed all but the semiconductor's middle in r²SCAN (PAW, 480 eV). A barrier joins r²SCAN's Fermi level to the bulk's HSE06 band edges through the electrostatic potential in that middle, with spin–orbit coupling in the valence edge. It and the interface energy are means of the cell's two interfaces. The interface energy is against the bulk semiconductor and the strained contact, whose strain energy is the learned potential's, at the chemical potentials given, which are in the middle of any range that is left free, and against the pure element for any added atoms. That with no reservoir has each cell at the potentials that favour it least, of those that the two crystals allow. A relaxation has settled once its forces are under 0.12 eV/Å and the next step promises under 0.03 eV, or once they are under 0.35 eV/Å and two steps have gained under 0.03 eV.", "check_against_measurements": {"summary": "This method failed its comparison with measurements on such contacts. Against published hole barriers of 38 contacts on bare or terminated diamond, it was 0.62 eV off (root mean square), and 0.31 eV too high on average. The difference between two contacts or terminations was 0.66 eV off, which ties with the 0.67 eV of predicting none. Compounds and interface energies are unchecked. That comparison came before terminated faces were made to keep their order, and a rerun of most of those cases was no better. The calculated gap is 5.30 eV, against a measured 5.47 (as quoted by Baumann and Nemanich, Journal of Applied Physics 83, 2072, 1998). So these values are this method's, and aren't known to be a real contact's.", "properties": {}}, "notes": ["with one cell, the barrier is that of the arrangement found, and another search could give a different one", "every interface is clean and at 0 K; the search lets the outer 3 to 4 Å of each crystal mix, which for a reactive metal can take up most or all of the contact, as that may be only 11 Å thick", "the search is short and can miss the lowest arrangement, and the barriers have no image lowering or band bending", "the k-mesh is shifted to leave out the zone's centre, so states at a band's very edge aren't sampled; a negative barrier means that the Fermi level lies in the band, and its size is rough", "VASP supplied the band edges' small steps from the k-mesh to the true extrema, and the spin–orbit shift", "each face has one terminating atom for each of its outer atoms, and the search favoured arrangements that keep that layer on it under the contact"], "caution": "Some of these results are doubtful; see the notes after them.", "electron_barrier_eV": 4.89, "hole_barrier_eV": 0.4, "hse06_band_gap_eV": 5.3, "interface_energy_J_per_m2": 3.13, "interface_energy_with_no_reservoir_J_per_m2": 3.37, "values_are": "means over the cells", "cells_without_a_result": 0, "barrier_standard_error_eV": 0.14, "barrier_standard_error_is": "from the 0.14 eV by which such a contact's cells usually scatter", "chemical_potentials_against_the_elements_eV": {"C": 0.0, "Ta": -0.93, "B": -0.78}, "cells": [{"contact_face": "(010)", "contact_strains_percent": [1.3, -3.1], "area_angstrom2": 50.7, "formula": "C184H16B58Ta50", "electron_barrier_eV": 4.89, "hole_barrier_eV": 0.4, "interface_energy_J_per_m2": 3.13, "k_mesh": [4, 4, 1], "largest_force_eV_per_angstrom": 0.34, "relaxation_settled": true, "thickest_mixed_layer_angstrom": 0.0, "contact_atoms": 108, "contact_atoms_over_3.6_angstrom_from_the_semiconductors": 108, "structure_from_the_learned_potential": {"lattice_angstrom": [[5.035, 5.035, 0.0], [-5.035, 5.035, 0.0], [-0.208, 0.367, 48.78]], "species": ["B", "B", "B", "B", "B", "B", "B", "B", "B", "B", "Ta", "Ta", "Ta", "Ta", "Ta", "B", "B", "B", "H", "H", "H", "H", "H", "H", "H", "H", "C", "C", "C", "C", "C", "C", "C", "C", "C", "C", "C", "C", "C", "C", "C", "C", "C", "C", "C", "C", "C", "C", "C", "C", "C", "C", "C", "C", "C", "C", "C", "C", "C", "C", "C", "C", "C", "C", "C", "C", "C", "C", "C", "C", "C", "C", "C", "C", "C", "C", "C", "C", "C", "C", "C", "C", "C", "C", "C", "C", "C", "C", "C", "C", "C", "C", "C", "C", "C", "C", "C", "C", "C", "C", "C", "C", "C", "C", "C", "C", "C", "C", "C", "C", "C", "C", "C", "C", "C", "C", "C", "C", "C", "C", "C", "C", "C", "C", "C", "C", "C", "C", "C", "C", "C", "C", "C", "C", "C", "C", "C", "C", "C", "C", "C", "C", "C", "C", "C", "C", "C", "C", "C", "C", "C", "C", "C", "C", "C", "C", "C", "C", "C", "C", "C", "C", "C", "C", "C", "C", "C", "C", "C", "C", "C", "C", "C", "C", "C", "C", "C", "C", "C", "C", "C", "C", "C", "C", "C", "C", "C", "C", "C", "C", "C", "C", "C", "C", "C", "C", "C", "C", "C", "C", "C", "C", "C", "C", "C", "C", "C", "C", "C", "C", "H", "H", "H", "H", "H", "H", "H", "H", "B", "B", "B", "B", "B", "Ta", "Ta", "Ta", "Ta", "Ta", "Ta", "Ta", "Ta", "Ta", "Ta", "B", "B", "B", "B", "B", "B", "B", "B", "B", "B", "Ta", "Ta", "Ta", "Ta", "Ta", "Ta", "Ta", "Ta", "Ta", "Ta", "B", "B", "B", "B", "B", "B", "B", "B", "B", "B", "Ta", "Ta", "Ta", "Ta", "Ta", "B", "B", "B", "B", "B", "B", "B", "B", "B", "B", "Ta", "Ta", "Ta", "Ta", "Ta", "Ta", "Ta", "Ta", "Ta", "Ta", "B", "B", "B", "B", "B", "B", "B", "B", "B", "B", "Ta", "Ta", "Ta", "Ta", "Ta", "Ta", "Ta", "Ta", "Ta", "Ta"], "cartesian_positions_angstrom": [[-0.044, 5.158, -16.401], [-1.052, 2.117, -16.387], [0.967, 8.199, -16.386], [-3.063, 6.144, -16.369], [2.976, 4.172, -16.367], [-0.552, 3.648, -15.461], [0.466, 6.664, -15.46], [2.474, 2.638, -15.454], [3.485, 5.658, -15.322], [-3.569, 4.653, -15.322], [-2.559, 2.638, -14.551], [0.492, 1.73, -14.524], [-0.579, 8.582, -14.523], [1.396, 4.639, -14.504], [-1.485, 5.675, -14.506], [-0.631, 3.611, -13.74], [0.546, 6.703, -13.739], [2.474, 2.641, -13.737], [0.01, 6.271, -10.721], [0.005, 8.824, -10.724], [2.512, 6.279, -10.718], [0.002, 3.792, -10.721], [0.009, 1.237, -10.72], [2.532, 3.789, -10.717], [-2.512, 3.796, -10.718], [-2.507, 6.278, -10.718], [0.006, 9.257, -9.723], [2.52, 5.844, -9.717], [0.007, 5.841, -9.717], [0.006, 4.228, -9.719], [-2.514, 4.227, -9.717], [0.002, 0.801, -9.718], [-2.513, 5.846, -9.716], [2.524, 4.229, -9.718], [-1.253, 6.201, -8.905], [1.263, 6.201, -8.905], [-3.774, 3.869, -8.906], [3.78, 6.201, -8.908], [-3.776, 6.196, -8.905], [-1.252, 3.869, -8.908], [3.782, 3.869, -8.908], [1.265, 3.871, -8.906], [1.262, 7.553, -8.093], [-1.259, 2.516, -8.097], [-1.26, 7.554, -8.095], [1.262, 2.516, -8.094], [3.784, 5.036, -7.922], [1.266, 5.034, -7.916], [-1.252, 5.032, -7.92], [-3.773, 5.034, -7.916], [2.519, 2.517, -7.166], [-0.0, 2.515, -7.171], [2.521, 7.552, -7.169], [-0.001, 7.554, -7.171], [0.005, 5.033, -7.063], [2.529, 5.034, -7.067], [-2.511, 5.033, -7.066], [5.04, 5.033, -7.064], [-2.514, 3.76, -6.226], [0.0, 3.757, -6.226], [-2.514, 6.306, -6.226], [0.002, 6.311, -6.229], [-0.001, 8.795, -6.226], [2.527, 6.308, -6.228], [0.001, 1.272, -6.228], [2.52, 3.762, -6.226], [1.26, 8.797, -5.339], [1.264, 6.304, -5.343], [1.26, 1.274, -5.342], [-1.255, 6.308, -5.338], [-1.258, 3.764, -5.335], [-1.255, 1.271, -5.335], [-1.258, 8.799, -5.336], [1.262, 3.762, -5.339], [1.261, 5.034, -4.452], [-3.777, 5.038, -4.455], [-1.259, 5.036, -4.452], [3.776, 5.035, -4.451], [1.259, 7.549, -4.444], [-1.258, 2.518, -4.444], [-1.26, 7.553, -4.444], [1.258, 2.516, -4.444], [0.0, 0.0, -3.561], [0.0, 2.518, -3.561], [-2.518, 2.518, -3.561], [-2.518, 5.036, -3.561], [2.518, 2.518, -3.561], [2.518, 5.036, -3.561], [0.0, 5.036, -3.561], [0.0, 7.553, -3.561], [0.0, 1.259, -2.67], [0.0, 3.777, -2.67], [-2.518, 3.777, -2.67], [-2.518, 6.294, -2.67], [2.518, 3.777, -2.67], [2.518, 6.294, -2.67], [0.0, 6.294, -2.67], [0.0, 8.812, -2.67], [-3.777, 3.777, -1.78], [1.259, 1.259, -1.78], [-1.259, 1.259, -1.78], [-1.259, 3.777, -1.78], [-1.259, 6.294, -1.78], [3.777, 3.777, -1.78], [1.259, 3.777, -1.78], [1.259, 6.294, -1.78], [-3.777, 5.036, -0.89], [1.259, 2.518, -0.89], [-1.259, 2.518, -0.89], [-1.259, 5.036, -0.89], [-1.259, 7.553, -0.89], [3.777, 5.036, -0.89], [1.259, 5.036, -0.89], [1.259, 7.553, -0.89], [-2.518, 2.518, 0.0], [-2.518, 5.036, 0.0], [0.0, 0.0, 0.0], [0.0, 2.518, 0.0], [0.0, 5.036, 0.0], [0.0, 7.553, 0.0], [2.518, 2.518, 0.0], [2.518, 5.036, 0.0], [-2.518, 3.777, 0.89], [-2.518, 6.294, 0.89], [0.0, 1.259, 0.89], [0.0, 3.777, 0.89], [0.0, 6.294, 0.89], [0.0, 8.812, 0.89], [2.518, 3.777, 0.89], [2.518, 6.294, 0.89], [-1.259, 1.259, 1.78], [-1.259, 3.777, 1.78], [-3.777, 3.777, 1.78], [1.259, 1.259, 1.78], [1.259, 3.777, 1.78], [1.259, 6.294, 1.78], [-1.259, 6.294, 1.78], [3.777, 3.777, 1.78], [-1.259, 2.518, 2.67], [-1.259, 5.036, 2.67], [-3.777, 5.036, 2.67], [1.259, 2.518, 2.67], [1.259, 5.036, 2.67], [1.259, 7.553, 2.67], [-1.259, 7.553, 2.67], [3.777, 5.036, 2.67], [0.0, 0.0, 3.561], [0.0, 2.518, 3.561], [-2.518, 2.518, 3.561], [-2.518, 5.036, 3.561], [2.518, 2.518, 3.561], [2.518, 5.036, 3.561], [0.0, 5.036, 3.561], [0.0, 7.553, 3.561], [2.512, 6.293, 4.442], [-2.524, 3.778, 4.446], [-2.521, 6.295, 4.442], [2.515, 3.776, 4.443], [-0.003, 1.258, 4.452], [-0.004, 8.811, 4.451], [-0.004, 6.295, 4.457], [-0.004, 3.778, 4.457], [3.759, 6.296, 5.335], [3.76, 3.775, 5.337], [-3.771, 3.78, 5.339], [-3.766, 6.297, 5.336], [-1.279, 6.289, 5.335], [1.269, 6.297, 5.338], [-1.278, 3.777, 5.341], [1.271, 3.779, 5.343], [-1.281, 7.55, 6.223], [3.756, 5.038, 6.223], [1.273, 7.555, 6.226], [-1.276, 5.035, 6.227], [-3.764, 5.038, 6.228], [-1.279, 2.518, 6.227], [1.268, 5.039, 6.23], [1.267, 2.518, 6.229], [-0.006, 2.518, 7.065], [-0.004, 5.03, 7.067], [5.031, 5.038, 7.065], [-0.003, 7.547, 7.061], [-2.524, 7.551, 7.171], [2.513, 5.033, 7.17], [2.514, 7.552, 7.17], [-2.52, 5.034, 7.169], [-0.007, 1.26, 7.924], [-0.007, 8.809, 7.915], [-0.002, 6.291, 7.919], [-0.004, 3.773, 7.921], [-2.524, 6.291, 8.097], [2.508, 3.776, 8.098], [2.514, 6.294, 8.096], [-2.52, 3.775, 8.093], [-1.17, 3.774, 8.908], [-1.173, 1.257, 8.911], [1.159, 6.29, 8.91], [1.158, 3.773, 8.913], [-1.168, 6.292, 8.912], [1.16, 8.807, 8.905], [1.16, 1.257, 8.911], [-1.171, 8.806, 8.914], [-0.822, 2.516, 9.726], [-0.81, 5.028, 9.72], [4.22, 5.034, 9.72], [0.806, 5.032, 9.721], [-4.232, 5.032, 9.718], [0.798, 2.516, 9.722], [0.803, 7.549, 9.721], [-0.81, 7.549, 9.723], [-1.246, 2.516, 10.732], [3.793, 5.038, 10.726], [1.233, 5.028, 10.724], [1.224, 2.513, 10.729], [-1.231, 5.026, 10.727], [-3.802, 5.026, 10.721], [1.226, 7.55, 10.727], [-1.239, 7.556, 10.727], [-1.259, 2.496, 13.634], [2.768, 4.512, 13.636], [-3.274, 6.524, 13.637], [0.757, 8.541, 13.64], [-0.249, 5.517, 13.643], [-1.259, 7.534, 14.053], [-0.253, 0.483, 14.061], [1.762, 6.527, 14.062], [0.756, 3.504, 14.062], [-2.265, 4.513, 14.063], [-1.258, 2.499, 15.955], [2.77, 4.513, 15.955], [0.756, 8.541, 15.956], [-3.272, 6.527, 15.956], [-0.251, 5.52, 15.956], [-1.259, 7.534, 16.642], [1.763, 6.527, 16.644], [-2.266, 4.513, 16.644], [-0.252, 0.485, 16.644], [0.755, 3.506, 16.644], [0.252, 1.995, 17.736], [1.259, 5.017, 17.736], [-1.763, 6.024, 17.737], [-2.77, 3.002, 17.736], [-0.756, 9.045, 17.737], [3.273, 6.024, 18.464], [-0.756, 4.01, 18.464], [-3.777, 5.017, 18.464], [0.251, 7.032, 18.464], [2.266, 3.003, 18.464], [0.252, 1.997, 20.284], [1.259, 5.018, 20.284], [-1.762, 6.025, 20.284], [-2.77, 3.004, 20.284], [-0.755, 9.047, 20.284], [3.273, 6.025, 21.016], [-0.756, 4.011, 21.016], [-3.777, 5.018, 21.016], [0.251, 7.032, 21.016], [2.266, 3.004, 21.016], [-1.259, 2.499, 21.991], [-0.252, 5.52, 21.991], [-3.273, 6.527, 21.991], [0.755, 8.541, 21.991], [2.769, 4.513, 21.991], [0.756, 3.507, 22.883], [1.763, 6.528, 22.883], [-1.258, 7.536, 22.883], [-2.265, 4.514, 22.883], [-0.251, 0.486, 22.883], [-1.26, 2.5, 23.774], [-0.252, 5.522, 23.774], [-3.274, 6.528, 23.774], [0.755, 8.543, 23.774], [2.769, 4.514, 23.774], [-0.756, 4.011, 24.75], [0.251, 7.033, 24.75], [2.265, 3.004, 24.75], [-3.778, 5.018, 24.75], [3.272, 6.026, 24.75], [0.251, 1.997, 25.481], [1.258, 5.019, 25.481], [-1.763, 6.026, 25.481], [-2.77, 3.005, 25.481], [-0.756, 9.047, 25.481], [-0.755, 4.012, 27.296], [0.253, 7.034, 27.296], [2.266, 3.005, 27.296], [-3.776, 5.02, 27.297], [3.274, 6.026, 27.297], [0.252, 1.998, 28.041], [1.26, 5.019, 28.04], [-1.762, 6.026, 28.04], [-2.769, 3.005, 28.041], [-0.754, 9.048, 28.041], [0.755, 3.508, 29.08], [1.763, 6.531, 29.085], [-1.258, 7.538, 29.08], [-2.265, 4.515, 29.084], [-0.251, 0.487, 29.089], [-1.258, 2.5, 29.832], [-0.251, 5.524, 29.829], [-3.275, 6.529, 29.831], [0.756, 8.547, 29.832], [2.772, 4.519, 29.831], [0.759, 3.504, 31.643], [1.771, 6.53, 31.648], [-1.261, 7.544, 31.644], [-2.274, 4.519, 31.647], [-0.251, 0.489, 31.67]]}, "structure_relaxed_in_r2scan": {"lattice_angstrom": [[5.035, 5.035, 0.0], [-5.035, 5.035, 0.0], [-0.208, 0.365, 48.775]], "species": ["B", "B", "B", "B", "B", "B", "B", "B", "B", "B", "Ta", "Ta", "Ta", "Ta", "Ta", "B", "B", "B", "H", "H", "H", "H", "H", "H", "H", "H", "C", "C", "C", "C", "C", "C", "C", "C", "C", "C", "C", "C", "C", "C", "C", "C", "C", "C", "C", "C", "C", "C", "C", "C", "C", "C", "C", "C", "C", "C", "C", "C", "C", "C", "C", "C", "C", "C", "C", "C", "C", "C", "C", "C", "C", "C", "C", "C", "C", "C", "C", "C", "C", "C", "C", "C", "C", "C", "C", "C", "C", "C", "C", "C", "C", "C", "C", "C", "C", "C", "C", "C", "C", "C", "C", "C", "C", "C", "C", "C", "C", "C", "C", "C", "C", "C", "C", "C", "C", "C", "C", "C", "C", "C", "C", "C", "C", "C", "C", "C", "C", "C", "C", "C", "C", "C", "C", "C", "C", "C", "C", "C", "C", "C", "C", "C", "C", "C", "C", "C", "C", "C", "C", "C", "C", "C", "C", "C", "C", "C", "C", "C", "C", "C", "C", "C", "C", "C", "C", "C", "C", "C", "C", "C", "C", "C", "C", "C", "C", "C", "C", "C", "C", "C", "C", "C", "C", "C", "C", "C", "C", "C", "C", "C", "C", "C", "C", "C", "C", "C", "C", "C", "C", "C", "C", "C", "C", "C", "C", "C", "C", "C", "C", "C", "H", "H", "H", "H", "H", "H", "H", "H", "B", "B", "B", "B", "B", "Ta", "Ta", "Ta", "Ta", "Ta", "Ta", "Ta", "Ta", "Ta", "Ta", "B", "B", "B", "B", "B", "B", "B", "B", "B", "B", "Ta", "Ta", "Ta", "Ta", "Ta", "Ta", "Ta", "Ta", "Ta", "Ta", "B", "B", "B", "B", "B", "B", "B", "B", "B", "B", "Ta", "Ta", "Ta", "Ta", "Ta", "B", "B", "B", "B", "B", "B", "B", "B", "B", "B", "Ta", "Ta", "Ta", "Ta", "Ta", "Ta", "Ta", "Ta", "Ta", "Ta", "B", "B", "B", "B", "B", "B", "B", "B", "B", "B", "Ta", "Ta", "Ta", "Ta", "Ta", "Ta", "Ta", "Ta", "Ta", "Ta"], "cartesian_positions_angstrom": [[-0.042, 5.157, -16.342], [-1.046, 2.123, -16.341], [0.961, 8.191, -16.341], [-3.061, 6.142, -16.312], [2.976, 4.171, -16.312], [-0.539, 3.659, -15.425], [0.454, 6.654, -15.424], [2.475, 2.639, -15.413], [3.48, 5.667, -15.305], [-3.565, 4.646, -15.305], [-2.56, 2.639, -14.532], [0.492, 1.75, -14.51], [-0.577, 8.563, -14.51], [1.415, 4.63, -14.463], [-1.5, 5.683, -14.463], [-0.642, 3.606, -13.703], [0.557, 6.707, -13.703], [2.475, 2.639, -13.699], [0.008, 6.274, -10.731], [0.0, 8.828, -10.731], [2.506, 6.277, -10.734], [-0.007, 3.8, -10.742], [0.01, 1.242, -10.739], [2.518, 3.792, -10.731], [-2.511, 3.793, -10.741], [-2.506, 6.269, -10.74], [0.0, 9.261, -9.726], [2.517, 5.847, -9.73], [-0.0, 5.845, -9.726], [-0.002, 4.224, -9.736], [-2.517, 4.22, -9.734], [-0.002, 0.812, -9.732], [-2.516, 5.845, -9.731], [2.517, 4.226, -9.727], [-1.26, 6.2, -8.914], [1.26, 6.2, -8.917], [-3.775, 3.87, -8.915], [3.776, 6.198, -8.916], [-3.778, 6.197, -8.918], [-1.256, 3.871, -8.916], [3.775, 3.872, -8.912], [1.254, 3.873, -8.918], [1.264, 7.552, -8.107], [-1.258, 2.515, -8.107], [-1.258, 7.552, -8.104], [1.259, 2.518, -8.109], [3.78, 5.038, -7.922], [1.262, 5.034, -7.925], [-1.257, 5.035, -7.924], [-3.778, 5.035, -7.925], [2.517, 2.516, -7.176], [0.001, 2.517, -7.176], [2.52, 7.552, -7.178], [0.004, 7.554, -7.179], [0.001, 5.036, -7.07], [2.521, 5.034, -7.07], [-2.518, 5.034, -7.073], [5.037, 5.037, -7.07], [-2.518, 3.76, -6.233], [0.003, 3.761, -6.232], [-2.519, 6.307, -6.233], [0.002, 6.311, -6.234], [-0.0, 8.799, -6.236], [2.521, 6.308, -6.234], [0.002, 1.273, -6.232], [2.518, 3.76, -6.233], [1.257, 8.792, -5.34], [1.261, 6.309, -5.34], [1.259, 1.276, -5.339], [-1.258, 6.311, -5.342], [-1.259, 3.76, -5.341], [-1.258, 1.275, -5.343], [-1.257, 8.797, -5.343], [1.262, 3.758, -5.339], [1.26, 5.033, -4.456], [-3.778, 5.035, -4.459], [-1.259, 5.035, -4.458], [3.777, 5.037, -4.459], [1.26, 7.55, -4.44], [-1.259, 2.517, -4.444], [-1.26, 7.555, -4.444], [1.258, 2.517, -4.441], [0.0, 0.0, -3.561], [0.0, 2.518, -3.561], [-2.518, 2.518, -3.561], [-2.518, 5.036, -3.561], [2.518, 2.518, -3.561], [2.518, 5.036, -3.561], [0.0, 5.036, -3.561], [0.0, 7.553, -3.561], [0.0, 1.259, -2.67], [0.0, 3.777, -2.67], [-2.518, 3.777, -2.67], [-2.518, 6.294, -2.67], [2.518, 3.777, -2.67], [2.518, 6.294, -2.67], [0.0, 6.294, -2.67], [0.0, 8.812, -2.67], [-3.777, 3.777, -1.78], [1.259, 1.259, -1.78], [-1.259, 1.259, -1.78], [-1.259, 3.777, -1.78], [-1.259, 6.294, -1.78], [3.777, 3.777, -1.78], [1.259, 3.777, -1.78], [1.259, 6.294, -1.78], [-3.777, 5.036, -0.89], [1.259, 2.518, -0.89], [-1.259, 2.518, -0.89], [-1.259, 5.036, -0.89], [-1.259, 7.553, -0.89], [3.777, 5.036, -0.89], [1.259, 5.036, -0.89], [1.259, 7.553, -0.89], [-2.518, 2.518, 0.0], [-2.518, 5.036, 0.0], [0.0, 0.0, 0.0], [0.0, 2.518, 0.0], [0.0, 5.036, 0.0], [0.0, 7.553, 0.0], [2.518, 2.518, 0.0], [2.518, 5.036, 0.0], [-2.518, 3.777, 0.89], [-2.518, 6.294, 0.89], [0.0, 1.259, 0.89], [0.0, 3.777, 0.89], [0.0, 6.294, 0.89], [0.0, 8.812, 0.89], [2.518, 3.777, 0.89], [2.518, 6.294, 0.89], [-1.259, 1.259, 1.78], [-1.259, 3.777, 1.78], [-3.777, 3.777, 1.78], [1.259, 1.259, 1.78], [1.259, 3.777, 1.78], [1.259, 6.294, 1.78], [-1.259, 6.294, 1.78], [3.777, 3.777, 1.78], [-1.259, 2.518, 2.67], [-1.259, 5.036, 2.67], [-3.777, 5.036, 2.67], [1.259, 2.518, 2.67], [1.259, 5.036, 2.67], [1.259, 7.553, 2.67], [-1.259, 7.553, 2.67], [3.777, 5.036, 2.67], [0.0, 0.0, 3.561], [0.0, 2.518, 3.561], [-2.518, 2.518, 3.561], [-2.518, 5.036, 3.561], [2.518, 2.518, 3.561], [2.518, 5.036, 3.561], [0.0, 5.036, 3.561], [0.0, 7.553, 3.561], [2.517, 6.292, 4.445], [-2.519, 3.778, 4.445], [-2.517, 6.293, 4.445], [2.52, 3.777, 4.442], [-0.0, 1.26, 4.453], [0.003, 8.81, 4.449], [0.0, 6.296, 4.457], [0.001, 3.776, 4.456], [3.764, 6.295, 5.341], [3.766, 3.777, 5.334], [-3.765, 3.775, 5.338], [-3.763, 6.297, 5.34], [-1.273, 6.289, 5.339], [1.273, 6.294, 5.344], [-1.273, 3.776, 5.341], [1.276, 3.776, 5.34], [-1.272, 7.553, 6.227], [3.76, 5.032, 6.232], [1.276, 7.554, 6.235], [-1.274, 5.034, 6.233], [-3.759, 5.034, 6.23], [-1.274, 2.518, 6.232], [1.272, 5.033, 6.236], [1.272, 2.519, 6.235], [-0.001, 2.519, 7.068], [-0.001, 5.032, 7.073], [5.038, 5.034, 7.071], [0.001, 7.552, 7.069], [-2.516, 7.551, 7.175], [2.517, 5.028, 7.178], [2.52, 7.551, 7.176], [-2.518, 5.033, 7.176], [0.004, 1.26, 7.924], [0.002, 8.809, 7.926], [0.001, 6.293, 7.924], [-0.001, 3.773, 7.922], [-2.516, 6.29, 8.104], [2.518, 3.772, 8.107], [2.519, 6.292, 8.101], [-2.516, 3.773, 8.099], [-1.163, 3.777, 8.908], [-1.163, 1.261, 8.909], [1.167, 6.292, 8.912], [1.164, 3.777, 8.912], [-1.164, 6.297, 8.918], [1.172, 8.811, 8.916], [1.167, 1.258, 8.916], [-1.163, 8.806, 8.919], [-0.806, 2.518, 9.718], [-0.807, 5.031, 9.723], [4.233, 5.036, 9.719], [0.811, 5.036, 9.721], [-4.218, 5.037, 9.726], [0.814, 2.52, 9.729], [0.812, 7.551, 9.722], [-0.803, 7.549, 9.73], [-1.227, 2.515, 10.727], [3.801, 5.038, 10.724], [1.242, 5.029, 10.726], [1.24, 2.512, 10.737], [-1.234, 5.038, 10.73], [-3.786, 5.032, 10.729], [1.239, 7.556, 10.729], [-1.24, 7.56, 10.733], [-1.258, 2.499, 13.622], [2.77, 4.513, 13.622], [-3.272, 6.526, 13.622], [0.756, 8.542, 13.622], [-0.25, 5.52, 13.625], [-1.258, 7.535, 14.04], [-0.251, 0.484, 14.043], [1.763, 6.528, 14.045], [0.757, 3.504, 14.043], [-2.264, 4.512, 14.046], [-1.258, 2.5, 15.969], [2.77, 4.513, 15.969], [0.756, 8.541, 15.969], [-3.272, 6.527, 15.97], [-0.251, 5.52, 15.968], [-1.258, 7.534, 16.627], [1.764, 6.527, 16.628], [-2.266, 4.513, 16.628], [-0.251, 0.485, 16.628], [0.757, 3.506, 16.627], [0.253, 1.995, 17.758], [1.26, 5.017, 17.758], [-1.762, 6.024, 17.758], [-2.768, 3.003, 17.757], [-0.755, 9.046, 17.758], [3.275, 6.024, 18.468], [-0.755, 4.01, 18.466], [-3.776, 5.017, 18.468], [0.253, 7.031, 18.466], [2.267, 3.003, 18.467], [0.253, 1.995, 20.292], [1.259, 5.017, 20.291], [-1.761, 6.025, 20.291], [-2.769, 3.003, 20.289], [-0.755, 9.046, 20.292], [3.274, 6.025, 21.006], [-0.755, 4.01, 21.006], [-3.776, 5.017, 21.006], [0.254, 7.031, 21.006], [2.267, 3.003, 21.006], [-1.258, 2.5, 21.996], [-0.251, 5.521, 21.997], [-3.271, 6.528, 21.997], [0.757, 8.542, 21.996], [2.77, 4.514, 21.997], [0.756, 3.507, 22.893], [1.762, 6.529, 22.897], [-1.257, 7.534, 22.893], [-2.264, 4.513, 22.897], [-0.251, 0.486, 22.896], [-1.259, 2.5, 23.786], [-0.251, 5.521, 23.786], [-3.272, 6.527, 23.787], [0.757, 8.542, 23.786], [2.77, 4.515, 23.787], [-0.754, 4.01, 24.763], [0.253, 7.032, 24.763], [2.267, 3.003, 24.765], [-3.775, 5.017, 24.766], [3.274, 6.025, 24.766], [0.252, 1.997, 25.493], [1.261, 5.017, 25.498], [-1.763, 6.025, 25.498], [-2.769, 3.003, 25.494], [-0.754, 9.045, 25.493], [-0.753, 4.012, 27.32], [0.251, 7.03, 27.32], [2.267, 3.004, 27.319], [-3.776, 5.014, 27.315], [3.274, 6.028, 27.315], [0.253, 1.998, 28.062], [1.262, 5.017, 28.062], [-1.764, 6.026, 28.062], [-2.769, 3.004, 28.063], [-0.754, 9.045, 28.062], [0.756, 3.506, 29.102], [1.765, 6.532, 29.102], [-1.257, 7.537, 29.102], [-2.266, 4.511, 29.102], [-0.251, 0.486, 29.104], [-1.259, 2.498, 29.857], [-0.251, 5.521, 29.84], [-3.276, 6.524, 29.844], [0.757, 8.545, 29.857], [2.774, 4.518, 29.844], [0.756, 3.505, 31.668], [1.773, 6.531, 31.665], [-1.258, 7.538, 31.668], [-2.275, 4.512, 31.665], [-0.251, 0.486, 31.712]]}}], "notes_on_the_results": {"notes": ["at hole barriers under 0.59 eV the Fermi level is inside r²SCAN's own valence band, whose holes may hold the barrier up", "the search could add or remove atoms at the chemical potentials given, as if from a reservoir, and the interface energy includes what that gained; had the two crystals been their only source, with pure elements left over, the same cells would give 3.37 J/m², or less if those elements reacted in turn"]}, "run_times": ["structure search with the learned potential PET-MAD (308 atoms): 1,421 s on 16 vCPUs (Intel Xeon).", "r²SCAN relaxation in our DFT code (308 atoms): 376 s on 16 vCPUs (AMD EPYC).", "r²SCAN single point in our DFT code (308 atoms): 1,954 s on 16 vCPUs (AMD EPYC)."]}